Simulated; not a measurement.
{"formula": "Rb3Li2F5", "space_group": "I4/mmm", "property": "orbital make-up of the electronic states", "method": {"name": "r²SCAN, with Löwdin's projections of the states", "program": "our DFT code", "known_error": "In our tests on 61 crystals, our DFT code and VASP agreed within 0.05 eV on a centre and 1 point on a share nine times in ten, but another choice of orbitals often changes a share by 10 to 60% of itself, and typically moves a centre by 0.1 eV, or by 0.3 for an early metal's d and 0.7 for a metal's p."}, "notes": ["Our DFT code projects the states on free atoms' orbitals, made orthogonal by Löwdin's method, and our own script averages over energy, so counts and shares are approximate.", "A shell's centre is the mean energy of the middle 80% of its filled states, over all its element's atoms, and its marks are the means around their 10% and 90% points. Its count includes its share of the bonds, so a formally empty shell has one too.", "What a shell has below the lowest energy that is counted, as in the 2s bands of N, O and F, is left out, so its count can be short.", "Energies are from the valence-band top, and states are counted down to −12 eV, or −17 for Rb 4p. A shell may have gaps between its marks, so its centre is a mean and needn't be a level. Weight in a distant band can pull a mark far out, and the centre too.", "The shares of the highest filled and the lowest empty state are means over any states that are degenerate with them. Those within 0.3 eV can differ, since a flatter band nearby can outweigh that state.", "These states are calculated without spin–orbit coupling, which would split Rb 4p.", "The remaining notes are on the crystal's structure and ground state.", "The gap of a halide in r²SCAN is typically 25 to 35% too narrow, by our tests."], "caution": "Some of these results are doubtful; see the notes after them.", "structure": {"cell": {"a": 3.912, "c": 21.05}, "sites": [["Rb", "2a", 0, 0, 0], ["Rb", "4e", 0, 0, 0.3644], ["Li", "4e", 0, 0, 0.2226], ["F", "2b", 0, 0, 0.5], ["F", "4d", 0, 0.5, 0.25], ["F", "4e", 0, 0, 0.1339]], "relaxed_in": "r²SCAN", "starting_structure": "a calculated one from the Open Quantum Materials Database"}, "values": {"filled_shells": {"Rb 4p": {"electrons_per_atom": 6.0, "centre_eV": -7.3, "lower_mark_eV": -7.6, "upper_mark_eV": -7.0}, "F 2p": {"electrons_per_atom": 5.8, "centre_eV": -0.74, "lower_mark_eV": -1.8, "upper_mark_eV": -0.2}}, "shares_within_0.3_eV_of_the_valence_band_top_percent": {"F 2p": 96, "the rest": 4}, "shares_within_0.3_eV_of_the_conduction_band_bottom_percent": {"F 2p": 2, "the rest": 98}, "shares_of_the_highest_filled_state_percent": {"F 2p": 94, "the rest": 6}, "shares_of_the_lowest_empty_state_percent": {"F 2p": 1, "the rest": 99}}, "ground_state": {"method": "r²SCAN", "program": "our DFT code", "energy_above_hull_meV_per_atom": 11, "magnetic_order": "none"}, "notes_on_the_results": {"notes": ["The highest energy at which Rb 4p holds most of the states is −6.95 eV, and the next band begins 4.75 eV above that.", "The rest of the states lies in shells that aren't named, such as most elements' outer s, or in no orbital, as between the atoms. At the conduction-band bottom it is so large that the named shells are a poor description. Most metals' empty p shells aren't projected on, so their neighbours' counts and shares take in part of that weight.", "The remaining notes are on the crystal's structure and ground state.", "The crystal's relaxation began in space group Fmm2 with 10 atoms in the primitive cell, and ended within 0.03 Å of the higher symmetry of space group I4/mmm."]}, "run_times": {"this_property": ["Our DFT code, r²SCAN single point with density of states (10 atoms, 7×7×7 k-mesh, 15×15×15 k-mesh for the density of states): 68 s on 16 vCPUs (Intel Xeon)."]}}